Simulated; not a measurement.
{"formula": "ZrFe4B4", "space_group": "P4_2/nmc", "property": "Bader charges", "method": {"name": "r²SCAN, with Bader's analysis of the density", "program": "our DFT code", "known_error": "In our tests on over 100 crystals, our DFT code's and VASP's mean charges of an element differed by 0.01 e in the median, and by about 0.3 e at most, in perchlorates, where our DFT code's match a calculation with all the electrons."}, "notes": ["A Bader charge is not an oxidation state: in a salt it's usually smaller, and in an alloy it also counts how the atoms share the space.", "Our own script averages the atoms' charges, and gives any maximum of the density on a bond between two like atoms of a non-metal or metalloid to those atoms.", "Electrons between the atoms, as in an electride, count as an atom's unless the density has a maximum there.", "The remaining notes are on the crystal's structure and ground state.", "r²SCAN puts the magnetic metals Cr, Fe and Co too low in energy beside many of their compounds, so one that has been made can seem unstable, most of all where that element is among its competing phases."], "caution": "The crystal's structure or ground state is in some doubt; see the notes after the results.", "values": {"mean_charges_e": {"Zr": 1.86, "Fe": 0.1, "B": -0.56}, "mean_basin_volumes_Å3": {"Zr": 12.0, "Fe": 9.9, "B": 8.1}}, "structure": {"origin_choice": 2, "cell": {"a": 4.964, "c": 6.815}, "sites": [["Zr", "2a", 0.75, 0.25, 0.75], ["Fe", "8g", 0.25, 0.5064, 0.6146], ["B", "8g", 0.25, 0.0743, 0.9077]], "relaxed_in": "r²SCAN", "starting_structure": "a calculated one from the Alexandria database"}, "ground_state": {"method": "r²SCAN", "program": "our DFT code", "energy_above_hull_meV_per_atom": 210, "magnetic_order": "antiferromagnetic"}, "notes_on_the_results": {"notes": ["The remaining notes are on the crystal's structure and ground state.", "DFT often gives a metal weak moments that the real one lacks, so this one's may not be real.", "In its magnetic order, a distortion shifts atoms by up to 0.01 Å, which is averaged out in the structure that is given."]}, "run_times": {"this_property": ["Our DFT code, r²SCAN single point with Bader charges (18 atoms, 500 k-points, spin-polarised): 78 s on 16 vCPUs (AMD EPYC)."]}}